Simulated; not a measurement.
{"formula": "Hf2Pd2InSb", "space_group": "I-42d", "property": "surface energy and band edges", "of": {"face": "(1 0 0)", "termination": "half a plane of Pd, with Hf2InSb at 1.60 Å beneath it as cut"}, "method": {"name": "r²SCAN on a slab, with HSE06 for the band edges that are marked so", "program": "dft", "known_error": "In our tests on ten faces, ionisation energies were on average 0.4 eV off in HSE06 and 0.8 in r²SCAN, and up to 1.1 and 1.7 too low (MgO), and seven faces' affinities 0.3 and 0.4 eV off on average, and up to 0.9 and 1.2; the surface energy is untested."}, "notes": ["The band edges given are the crystal's own.", "The surface stress is rough: in our test on one face of a metal, it went from 0.8 to 1.9 N/m with the mesh and the thickness.", "The cut leaves half of one plane on each side, and a face that ends in a whole plane can have very different values.", "The slab is bare and stoichiometric. A learned potential (PET-OMat) chose its cut and starting positions, from which r²SCAN relaxed it, with its middle held. A reconstruction may have been missed.", "The values leave out spin–orbit coupling.", "The remaining notes are on the crystal's structure and ground state.", "In an intermetallic compound, boride, carbide or silicide of a transition metal, the gap in r²SCAN can be too wide as well as too narrow."], "caution": "Some of these results are doubtful; see the notes after them.", "structure": {"cell": {"a": 6.318, "c": 12.691}, "sites": [["Hf", "8c", 0, 0, 0.2449], ["Pd", "8d", 0.2566, 0.25, 0.125], ["In", "4a", 0, 0, 0], ["Sb", "4b", 0, 0, 0.5]], "relaxed_in": "r²SCAN", "starting_structure": "a calculated one from the Open Quantum Materials Database", "slab": {"atoms": 72, "thickness_A": 19.0, "surface_cell": {"a": 6.32, "b": 12.69, "gamma": 90.0}}}, "values": {"surface_energy_J_per_m2": 1.68, "ionisation_energy_eV": 4.25, "electron_affinity_eV": 3.79, "ionisation_energy_hse06_eV": 4.3, "electron_affinity_hse06_eV": 3.75, "work_function_eV": 3.79, "gap_at_face_eV": 0.0, "tensile_surface_stress_averaged_over_directions_N_per_m": 1.8, "outer_atoms_move_out_from_slab_middle_A": {"Pd": {"least": -0.29, "greatest": -0.18}}}, "ground_state": {"method": "r²SCAN", "program": "dft", "energy_above_hull_meV_per_atom": 0, "magnetic_order": "none"}, "notes_on_the_results": {"notes": ["The face has states of its own at the Fermi level. Moments or a larger reconstruction could open a gap and lower the energy.", "HSE06 was run on a mesh that is coarse for a slab with no gap, so its band edges are less sure.", "The cut breaks 10.0 Hf–Pd (2.73 to 2.75 Å), 7.5 Pd–Sb (2.72 Å), 5.0 Hf–In (3.16 Å), 5.0 Hf–Sb (3.16 Å) and 2.5 Pd–In (2.76 Å) bonds per nm², for the two new faces together."]}, "run_times": {"this_property": ["The learned potential PET-OMat, first guess at the structure, which DFT may not use (12 atoms): 10 s on 4 vCPUs (AMD EPYC).", "The learned potential PET-OMat, screening and relaxations of candidate slabs, 3 runs (at most 128 atoms): from 48 s (1 face) to 4.4 min (13 faces) on 16 vCPUs, summing to 6.0 min.", "r²SCAN relaxation in a fixed cell, 13 runs (cell with vacuum): from 36 s (24 atoms, 16 k-points, 5 steps) to 3.2 min (72 atoms, 18 k-points, 4 steps) on 16 vCPUs, summing to 17 min.", "r²SCAN single point, 19 runs: from 17 s (48 atoms, 6 k-points, cell with vacuum) to 3.8 min (72 atoms, 45 k-points, cell with vacuum) on 16 vCPUs, summing to 26 min.", "r²SCAN single point, 6 runs: from 32 s (24 atoms, 9 k-points, cell with vacuum) to 73 s (24 atoms, 60 k-points) on 4 vCPUs (AMD EPYC), summing to 4.5 min.", "HSE06 single point with band energies (12 atoms, 75 k-points, bands at 4 k-points): 1.9 min on 16 vCPUs (Intel Xeon).", "r²SCAN single point with band energies (12 atoms, 75 k-points, bands at 1 k-point): 12 s on 4 vCPUs (AMD EPYC).", "r²SCAN single point with band energies, 2 runs (cell with vacuum): 69 s (36 atoms, 20 k-points, bands at 20 k-points) and 3.3 min (72 atoms, 10 k-points, bands at 14 k-points) on 16 vCPUs (AMD EPYC).", "HSE06 single point, 5 runs (cell with vacuum): from 69 s (24 atoms, 9 k-points) to 9.9 min (48 atoms, 8 k-points) on 16 vCPUs (AMD EPYC), summing to 22 min.", "Together these used 21 vCPU-hours.", "These runs were for 5 cuts of its faces together."]}}